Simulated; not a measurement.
{"formula": "Fe2MoSi", "space_group": "P4/mmm", "property": "magnetic ordering temperature, exchange couplings and magnons", "method": {"name": "r²SCAN linear response, with a classical Monte Carlo", "program": "The DFT code and UppASD 6.0.2"}, "notes": ["The spins are turned slightly, with all the electrons free to relax, and the energy is mapped on E = −Σ J e·e over pairs of unit vectors, so a positive J favours parallel spins.", "The Curie–Weiss temperature is much rougher than an ordering temperature, and can have the wrong sign where couplings compete.", "A coupling's neighbours are the number of such pairs that an atom of its first site has, on average.", "The remaining notes are on the crystal's structure and ground state.", "r²SCAN puts the magnetic metals Cr, Fe and Co too low in energy beside many of their compounds, so one that has been made can seem unstable, most of all where that element is among its competing phases.", "r²SCAN can give a metal moments that are too large, or that the real one lacks, and can choose the wrong order."], "caution": "Some of these results are doubtful; see the notes after them.", "structure": {"cell": {"a": 2.96, "c": 5.685}, "sites": [["Fe", "2g", 0, 0, 0.2694], ["Mo", "1c", 0.5, 0.5, 0], ["Si", "1d", 0.5, 0.5, 0.5]], "relaxed_in": "r²SCAN", "starting_structure": "a calculated one from the Alexandria database"}, "values": {"neel_temperature_K": 736, "mean_field_temperature_K": 1070, "curie_weiss_temperature_K": -535, "model_keeps_the_order": true, "magnon_bandwidth_meV": 422, "fastest_magnon_speed_km_per_s": 64, "mean_spins_with_what_they_induce_μB": {"Fe": 2.14}, "chief_couplings": [{"pair": "Fe–Fe", "distance_Å": 2.62, "neighbours": 1, "spins": "parallel", "J_meV": 97.0}, {"pair": "Fe–Fe", "distance_Å": 2.96, "neighbours": 4, "spins": "opposed", "J_meV": -25.2}, {"pair": "Fe–Fe", "distance_Å": 3.06, "neighbours": 1, "spins": "opposed", "J_meV": -5.9}, {"pair": "Fe–Fe", "distance_Å": 3.95, "neighbours": 4, "spins": "opposed", "J_meV": -18.3}, {"pair": "Fe–Fe", "distance_Å": 4.19, "neighbours": 4, "spins": "parallel", "J_meV": -11.9}, {"pair": "Fe–Fe", "distance_Å": 4.26, "neighbours": 4, "spins": "parallel", "J_meV": 3.9}, {"pair": "Fe–Fe", "distance_Å": 7.06, "neighbours": 8, "spins": "opposed", "J_meV": -3.5}]}, "ground_state": {"method": "r²SCAN", "program": "dft", "energy_above_hull_meV_per_atom": 198, "magnetic_order": "antiferromagnetic"}, "notes_on_the_results": {"notes": ["In this calculation it is a metal.", "All of one atom's couplings add up to: Fe +277 meV. In such a sum each counts as positive where it favours this order. The model fades them out between 12 and 24 Å, and each sum is of the faded ones, though the chief couplings are given whole. In the model, parallel spins lie 208 meV per spin above this order, with the structure held.", "In the model this order is stable against every small turn, so no spiral, canting or other order lies lower.", "Couplings that oppose this order cancel 30% of those that favour it. The Monte Carlo's figure is sensitive to errors in that share.", "The magnons are from linear spin-wave theory without anisotropy. The higher magnons would be broadened by the electrons' spin flips.", "The response is on a k-mesh of 864 points, with a smearing of 0.1 eV.", "A metal's distant couplings converge slowly. In our test on 142 metals of up to 16 atoms, by the force theorem, a k-mesh 1.5 times as fine, with the couplings faded out by 36 Å, changed the mean-field temperature by a median 1%. It changed those stiffnesses and magnon speeds that we would give as values by a median 3%, and one in ten by over 14%, and it reversed the order's stability against small turns in 9 of the metals."]}, "run_times": {"this_property": ["r²SCAN single point (8 atoms, 147 k-points, spin-polarised, light settings): 8 s on 4 vCPUs (Intel Xeon).", "r²SCAN single point with exchange couplings (8 atoms, 864 k-points, spin-polarised): 10 min on 4 vCPUs (Intel Xeon).", "UppASD, classical Heisenberg Monte Carlo temperature scan with the model's ground state and spin waves (4 spins and 4,632 couplings per cell, supercells of some thousands of spins): 8.0 min on 4 vCPUs (AMD EPYC).", "Together these used 73 vCPU-minutes."]}}